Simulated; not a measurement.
{"formula": "LiCoP3O9", "space_group": "P2_12_12_1", "property": "orbital make-up of the electronic states", "method": {"name": "r²SCAN+U (U = 2.3 eV on Co), with Löwdin's projections of the states", "program": "our DFT code", "known_error": "In our tests on eleven compounds of Cr to Ni, VASP's U, which acts on other orbitals than our DFT code's, gave the d states 1 to 9 points more of the valence edge, in one made the lowest empty state another band's, and moved the d states' centre up by up to 0.4 eV and the anion's p down by up to 0.6 in the five where those were compared, while another choice of orbitals often changes a share by 10 to 60% of itself."}, "notes": ["Our DFT code projects the states on free atoms' orbitals, made orthogonal by Löwdin's method, and our own script averages over energy, so counts and shares are approximate.", "A shell's centre is the mean energy of the middle 80% of its filled states, over all its element's atoms, and its marks are the means around their 10% and 90% points. Its count includes its share of the bonds, so a formally empty shell has one too.", "Energies are from the valence-band top, and states are counted down to −12 eV. A shell may have gaps between its marks, so its centre is a mean and needn't be a level. Weight in a distant band can pull a mark far out, and the centre too.", "The U lowers the filled states of the shell that it acts on and raises the empty ones, so these figures depend on its size.", "The shares of the highest filled and the lowest empty state are means over any states that are degenerate with them. Those within 0.3 eV can differ, since a flatter band nearby can outweigh that state.", "The rest of the states lies in shells that aren't named, such as most elements' outer s, or in no orbital, as between the atoms. Most metals' empty p shells aren't projected on, so their neighbours' counts and shares take in part of that weight.", "The remaining notes are on the crystal's structure and ground state.", "In our tests on oxides, the gap in r²SCAN with a U missed measured ones by 0.5 eV on average, and was about as often too wide as too narrow.", "r²SCAN+U can choose the wrong magnetic order, or give one to a crystal that really has none."], "caution": "Some of these results are doubtful; see the notes after them.", "values": {"filled_shells": {"Co 3d": {"electrons_per_atom": 7.2, "centre_eV": -2.22, "lower_mark_eV": -5.2, "upper_mark_eV": -0.2}, "P 3p": {"electrons_per_atom": 1.1, "centre_eV": -6.59, "lower_mark_eV": -10.3, "upper_mark_eV": -2.9}, "O 2p": {"electrons_per_atom": 5.0, "centre_eV": -3.98, "lower_mark_eV": -7.8, "upper_mark_eV": -1.7}}, "shares_within_0.3_eV_of_the_valence_band_top_percent": {"Co 3d": 81, "O 2p": 17, "P 3p": 1, "the rest": 1}, "shares_within_0.3_eV_of_the_conduction_band_bottom_percent": {"Co 3d": 96, "O 2p": 2, "P 3p": 1, "the rest": 1}, "shares_of_the_highest_filled_state_percent": {"Co 3d": 71, "O 2p": 28, "the rest": 1}, "shares_of_the_lowest_empty_state_percent": {"Co 3d": 96, "O 2p": 2, "P 3p": 1, "the rest": 2}, "other_spins_edge_below_the_valence_band_top_eV": 0.64, "other_spins_edge_above_the_conduction_band_bottom_eV": 1.43, "top_and_bottom_have_opposite_spins": false}, "structure": {"cell": {"a": 8.365, "b": 8.539, "c": 8.646}, "sites": [["Li", "4a", 0.1516, 0.135, 0.3828], ["Co", "4a", 0.1288, 0.857, 0.1567], ["P", "4a", 0.0288, 0.3199, 0.6829], ["P", "4a", 0.1859, 0.4786, 0.1885], ["P", "4a", 0.2019, 0.8088, 0.5586], ["O", "4a", 0.0399, 0.7724, 0.6521], ["O", "4a", 0.0889, 0.6136, 0.1331], ["O", "4a", 0.1055, 0.8737, 0.9173], ["O", "4a", 0.1205, 0.3824, 0.3188], ["O", "4a", 0.1313, 0.191, 0.6214], ["O", "4a", 0.1392, 0.4638, 0.7349], ["O", "4a", 0.1586, 0.8633, 0.4012], ["O", "4a", 0.1895, 0.0932, 0.1558], ["O", "4a", 0.2254, 0.3646, 0.0459]], "relaxed_in": "r²SCAN+U (U = 2.3 eV on Co)", "starting_structure": "a calculated one from the Materials Project"}, "ground_state": {"method": "r²SCAN+U", "program": "our DFT code", "energy_above_hull_meV_per_atom": 0, "magnetic_order": "ferromagnetic", "kind_of_order_is_decided_in_this_method": false}, "notes_on_the_results": {"notes": ["What a shell has below the lowest energy that is counted, as in the 2s bands of N, O and F, is left out, so its count can be short. That limit may run through a band here, so the marks and centres of P 3p may depend on it.", "The remaining notes are on the crystal's structure and ground state.", "The magnetic order is undecided, since the lowest states are too close to rank with confidence.", "The gap depends on the order: in r²SCAN+U and on the same k-points, another state, with opposed spins and no net moment, has a gap that is 0.12 eV wider.", "The electrons with a U may settle in several states, and this is the lowest that a search found in this cell."]}, "run_times": {"this_property": ["Our DFT code, r²SCAN+U single point with density of states (56 atoms, 3×3×3 k-mesh, 7×7×7 k-mesh for the density of states, spin-polarised): 7.5 min on 16 vCPUs (AMD EPYC)."]}}